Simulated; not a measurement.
{"material": "amorphous Ga₀.₅Y₀.₅O₁.₂₉N₀.₁₄ on GaN", "family": "amorphous insulators on GaN and silicon carbide", "design": {"channel": "GaN", "host": "Ga", "guest": "Y", "share": 0.5, "nitrogen": 0.1}, "what": "band alignment of amorphous Ga₀.₅Y₀.₅O₁.₂₉N₀.₁₄ on GaN(0001)", "method": "The line-up is the mean of 10 stacks in r²SCAN, and the insulator's edges are the median of 6 vibrating cells in dielectric-dependent PBE0. All were quenched with the learned potential PET-MAD. The channel's edges are HSE06's, with spin–orbit coupling. The code is our DFT code, but for the channel's lattice and spin–orbit shift and the permittivity, which are VASP's. The interfaces are abrupt, with no interlayer. A stack has a gap if r²SCAN gives it over 0.3 eV at its one k-point. The others are averaged in, and the barriers are unsound if they are the majority. The optical permittivity is from r²SCAN in VASP.", "check_against_measurements": {"summary": "Barriers for holes were compared with 18 photoemission values from three groups, mostly of simple oxides on GaN. A change of insulator within one group's values was 0.63 eV off, against 1.03 eV for predicting no change, but among the metal oxides alone it was hardly better than predicting no change. Barriers for electrons failed the same check (1.6 eV off, no better than no change), and oxynitrides, the interface's own dipole and the other properties are unchecked.", "properties": {"barrier for holes": {"bar": "missed, with an error in a change of 0.63 eV, where 0.5 was allowed and predicting no change gives 1.03", "least_change_taken_as_resolved": "0.65 eV"}}, "failed": {"barrier for electrons": "an error in a change of 1.63 eV, against a bar of 0.50 and 1.60 for predicting no change"}}, "known_limit": "Against 12 measured cases on GaN and SiC, ten of this method's conduction edges were within about 0.8 eV, as often high as low. MgO's was about 3 eV too low, and that of an oxide of Al and Ti 1.5 eV too high. So a change in the barrier for electrons between insulators was no better than predicting none.", "caveats": ["By our own rule, a cell is partly crystallised if its cations' strongest Bragg peak is over half a perfect crystal's. Glassy ones have 0.15 to 0.4 of it, and some lie between.", "The hybrid's gaps of these glasses can miss those of real films by about 2 eV either way. Silica's is 9.9 eV against a measured 8.9 (Afanas'ev and Stesmans, 2000), and MgO's barriers on GaN are 2.3 eV for holes and 0.1 for electrons, against a measured 1.2 and 2.8 (Supardan and colleagues, 2019)."], "against_photoemission": "This very pair wasn't compared. In the check's Ga₂O₃ on GaN, the insulator's conduction edge over the channel's valence edge is 0.38 eV below one group's measured value, and the barrier for holes is within 0.1 eV of one group's measured value. Nitrogen moves the valence edge, and this design may miss by another amount.", "percent_of_stacks_with_a_gap": 100.0, "channel_gap_ev": 3.154, "values": {"electron_barrier_ev": 0.963, "hole_barrier_ev": 0.637, "insulator_gap_ev": 4.754, "density_g_cm3": 4.989, "optical_permittivity": 3.763}, "standard_errors_of_sampling": {"electron_barrier_ev": 0.138, "hole_barrier_ev": 0.147, "insulator_gap_ev": 0.199, "density_g_cm3": 0.028, "optical_permittivity": 0.028}, "partly_crystallised_but_counted_with_the_rest": {"stacks": "0 of 10", "cells_of_the_glass": "0 of 6"}, "definitions": "The barrier for holes is the channel's valence edge less the insulator's, and that for electrons is the insulator's conduction edge less the channel's. By our own rule, the glass's valence edge passes over one filled level for every 20 anions, which in oxides usually puts it 0.2 to 0.7 eV under the highest, and with nitrogen can put it further. Its conduction edge passes over up to as many empty levels that are spread over fewer than ten atoms.", "run_times": ["r²SCAN and HSE06 on the channel's crystal in our DFT code (4 atoms): 11 s on 16 vCPUs (Intel Xeon).", "melt, quench and vibrations of the glass with PET-MAD, 6 runs (112 atoms): 2,056 to 2,208 s each on 4 vCPUs (AMD EPYC).", "r²SCAN relaxation of the glass in our DFT code, 6 runs (112 atoms): 217 to 766 s each on 16 vCPUs (Intel Xeon).", "levels of the glass in our DFT code, once with HSE06 and twice with dielectric-dependent PBE0, 6 runs (112 atoms): 439 to 732 s each on 16 vCPUs (Intel Xeon).", "melt and quench of the insulator on the channel with PET-MAD, 10 runs (293 atoms): 1,426 to 2,333 s each on 16 vCPUs (AMD EPYC).", "r²SCAN relaxation of the stack in our DFT code, 10 runs (383 atoms): 389 to 829 s each on 16 vCPUs (Intel Xeon)."]}